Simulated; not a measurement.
{"formula": "LiNbCl6", "space_group": "R-3", "property": "point defect", "of": {"defect": "Cl vacancy"}, "method": {"name": "HSE06 supercell at one k-point, with the atoms held where r²SCAN+rVV10 left them after a search in PBEsol, and corrected for its size", "program": "VASP 6.6.1, with our DFT code for the band gap and the permittivities, and pydefect 0.10.1 for the correction", "known_error": "Seven anion vacancies' levels were 0.5 eV from measured ones on average."}, "notes": ["Charges from +1 to −1 were calculated, in a supercell of 48 atoms whose images lie 10.9 Å apart. There, at one mean-value k-point, away from Γ, VASP relaxed six defect structures with PBEsol, and then, with r²SCAN+rVV10, the best at each charge that the defect held. A relaxation stops, often at its first step in the second functional, once it is predicted to gain under 4 meV more in the first or 8 meV in the second, and that gain is counted. One that runs out of steps may have up to 50 meV left. The size correction (after Kumagai and Oba) uses a static permittivity of 13.7 to 18.7 by axis.", "The remaining notes are on the crystal's structure and ground state.", "The gap of a halide in r²SCAN+rVV10 is typically 25 to 35% too narrow, by our tests."], "caution": "Some of these results are doubtful; see the notes after them.", "structure": {"cell": {"a": 6.137, "c": 16.871}, "sites": [["Li", "3a", 0, 0, 0], ["Nb", "3b", 0, 0, 0.5], ["Cl", "18f", 0, 0.3153, 0.5805]], "relaxed_in": "r²SCAN+rVV10", "starting_structure": "a calculated one from the Alexandria database"}, "values": {"host_band_gap_eV": 3.13, "stable_charges": [1, 0], "further_charges_may_be_stable": true, "transition_levels": [{"charges": "+1/0", "above_valence_band_eV": 2.59, "below_conduction_band_eV": 0.54}]}, "ground_state": {"method": "r²SCAN+rVV10", "program": "our DFT code", "energy_above_hull_meV_per_atom": 21, "magnetic_order": "none"}, "notes_on_the_results": {"notes": ["The perfect crystal gains by a distortion that a defect or a carrier set off in another calculation, so it is probably unstable at 0 K, and these numbers are for the undistorted form.", "VASP then ran HSE06 on two of the defect's structures and on the perfect cell, with the atoms held. Those are the states that were stable in r²SCAN or might become so, and the hybrid hasn't tested any other charge. The valence-band top is the perfect cell's highest level, moved by r²SCAN's step from its k-point to the true top, and the gap of 3.1 eV is HSE06's by our DFT code.", "As the Fermi level rises through the gap, the defect's charge goes from +1 to 0. (+1/0) lies 2.59 eV above the valence-band top and 0.54 eV below the conduction-band bottom. No negative state was found to be stable in the gap (but no starting structure put a second electron into the first one's distortion).", "Counting from the valence-band top, the study from r²SCAN+rVV10's energies, in the same gap, has (+1/0) at 2.31 eV. That study's energy at a charge of 0 isn't plain r²SCAN's, whose self-interaction tends to spread a carrier. The trapped electron's energy is taken from its orbital, as calculated in the same structure without that carrier.", "At a charge of +1, its nearest Nb (at first 2.36 Å away) moves about 0.45 Å outwards, and its nearest Li (at first 2.56 Å away) moves about 0.35 Å outwards. At a charge of 0, with one unpaired electron and 91% of the atoms' spin on one Nb, its nearest Nb (at first 2.36 Å away) moves about 0.5 Å outwards, and its nearest Li (at first 2.56 Å away) moves about 0.3 Å outwards.", "With self-interaction taken out, the study in r²SCAN traps an electron 0.82 eV from the conduction-band bottom, at a charge of 0. Methods can differ by half an eV or more on such a carrier, even on one structure.", "HSE06 often makes so wide a gap too narrow, by a few tenths of an eV or, in the widest, by over 2 eV, so levels may lie further from one edge or both than is given, and one just inside the true gap may be missed."]}, "run_times": {"this_property": ["Our DFT code, r²SCAN single point, 2 runs (8 atoms): 3 s (4×4×4 k-mesh) and 5 s (6×6×6 k-mesh) on 4 vCPUs (Intel Xeon).", "Our DFT code, r²SCAN single point with band energies, 4 runs (8 atoms): from 4 s (4×4×4 k-mesh, bands at 26 k-points) to 5 s (4×4×4 k-mesh, bands at 30 k-points) on 4 vCPUs (Intel Xeon), summing to 18 s.", "Our DFT code, HSE06 single point with band energies (8 atoms, 4×4×4 k-mesh, bands at 3 k-points): 22 s on 16 vCPUs (AMD EPYC).", "Our DFT code, r²SCAN DFPT Γ-point phonons, permittivity and Born charges with their ground state (8 atoms, 98 k-points, further k-points of its own for the field's response): 18 s on 16 vCPUs (AMD EPYC).", "pydefect, finite-size charge corrections, 9 runs: 2 to 3 s each on 4 vCPUs, summing to 21 s.", "Its runs, timed or not, include those on the perfect crystal, and the semilocal search for the defect's structures."]}}